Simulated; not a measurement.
{"formula": "Y4Ni3Si", "space_group": "Pmm2", "property": "plasma frequency and Fermi velocity", "method": {"name": "r²SCAN", "program": "The DFT code and BoltzTraP2 26.3.1", "known_error": "In our tests on 28 metals, its plasma frequencies missed the measured ones by 13% in the median and were mostly too high, most of all in the magnets Fe and FeSn, at 1.7 and 2.6 times the measured."}, "notes": ["BoltzTraP2 interpolated the bands from 231 irreducible k-points. The sums over the Fermi surface are at 300 K, without spin–orbit coupling. The plasma frequency is Drude's, unscreened. All electrons are taken to have one mean free path λ, which isn't calculated. Correlations that make electrons heavier are left out."], "values": {"plasma_frequency_eV": 2.89, "rms_fermi_velocity_1e5_m_per_s": 3.11, "resistivity_times_mean_free_path_1e-16_ohm_m2": 21.0, "lowest_plasma_frequency_eV": 1.66, "highest_plasma_frequency_eV": 3.46, "resistivity_times_mean_free_path_along_best_axis_1e-16_ohm_m2": 16.0, "resistivity_times_mean_free_path_along_worst_axis_1e-16_ohm_m2": 55.8}, "structure": {"cell": {"a": 3.967, "b": 4.027, "c": 10.397}, "sites": [["Y", "1a", 0, 0, 0], ["Y", "1b", 0, 0.5, 0.2845], ["Y", "1c", 0.5, 0, 0.5005], ["Y", "1d", 0.5, 0.5, 0.7791], ["Ni", "1a", 0, 0, 0.7072], ["Ni", "1b", 0, 0.5, 0.5769], ["Ni", "1c", 0.5, 0, 0.2073], ["Si", "1d", 0.5, 0.5, 0.0752]], "relaxed_in": "r²SCAN", "starting_structure": "a calculated one from the Alexandria database"}, "ground_state": {"method": "r²SCAN", "program": "dft", "energy_above_hull_meV_per_atom": 30, "magnetic_order": "none"}, "notes_on_the_results": {"notes": ["The plasma frequency is 3.46 eV along b, 3.23 along a and 1.66 along c, with a root mean square of 2.89. On their own k-mesh, these sums have 0.69 states per eV and atom at the Fermi level.", "The resistivity times λ is 16.0 × 10⁻¹⁶ Ω m² along a, 16.1 along b and 55.8 along c, with a harmonic mean of 21.0."]}, "run_times": {"this_property": ["r²SCAN single point with band energies (8 atoms, 288 k-points, bands at 98 k-points): 22 s on 4 vCPUs (AMD EPYC).", "r²SCAN single point with band energies, 2 runs (8 atoms, 288 k-points): 11 s (bands at 231 k-points) and 15 s (bands at 320 k-points) on 16 vCPUs (AMD EPYC).", "BoltzTraP2, band interpolation and Boltzmann transport, 2 runs (8 atoms, 8 bands): 3 s (98 irreducible k-points) and 3 s (231 irreducible k-points) on 4 vCPUs (Intel Xeon).", "Together these used 8.8 vCPU-minutes."]}}